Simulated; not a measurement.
{"material": "an amorphous solid of 50.0% Na₂O, 50.0% B₂O₃ by moles", "nominal_atomic_percent": {"B": 25.0, "Na": 25.0, "O": 50.0}, "how_its_cells_were_made": "The learned potential PET-MAD-S 1.6 cooled 6 melts of about 100 atoms (starting temperature 1600 to 2100 K) at 44 to 58 K/ps, with its pressure corrected to DFT's, to 45% of their starting temperature, and then to 300 K in a few ps. VASP, in r²SCAN+rVV10 without spin, then relaxed each glass's atoms and volume at 0 K. Springs kept the hot anions from pairing. So fast a quench leaves more disorder than a real glass has, and the composition may really crystallise or unmix.", "caution": "Some of these results are doubtful; see the notes after them.", "cell": "Number 4 of 6. One cell's values scatter about the glass's.", "atoms_in_the_cell": {"B": 25, "Na": 25, "O": 50}, "structure": {"method": "A learned potential's quench, last relaxed in r²SCAN+rVV10 by our DFT code.", "cubic_cell_side_angstrom": 10.867, "positions_angstrom": {"B": [[4.22, 9.66, 2.25], [4.48, 2.29, 0.19], [5.49, 9.64, 0.21], [9.62, 7.8, 0.09], [2.32, 5.81, 8.42], [10.27, 6.21, 3.49], [8.61, 7.69, 2.52], [0.04, 2.58, 10.01], [8.69, 9.98, 7.1], [1.85, 8.37, 8.01], [2.47, 9.31, 4.1], [6.53, 9.0, 2.33], [4.95, 1.46, 4.08], [4.61, 10.05, 5.21], [1.95, 6.8, 3.49], [10.25, 0.67, 1.82], [1.57, 0.87, 4.47], [3.68, 6.39, 1.65], [4.43, 5.9, 10.71], [2.75, 2.58, 3.26], [4.24, 5.95, 3.99], [8.21, 5.18, 2.71], [4.65, 2.2, 7.18], [8.82, 5.43, 6.72], [6.34, 8.8, 6.65]], "Na": [[2.05, 7.47, 10.6], [9.91, 7.89, 8.27], [10.29, 5.43, 9.67], [7.63, 10.74, 4.37], [3.24, 4.02, 5.44], [7.73, 9.27, 9.58], [7.44, 2.1, 1.95], [0.04, 3.14, 3.5], [10.69, 8.98, 5.19], [0.56, 8.74, 1.94], [1.68, 4.52, 0.9], [10.37, 1.13, 6.99], [2.46, 3.22, 8.76], [4.76, 7.86, 8.93], [6.88, 6.47, 0.24], [6.64, 3.62, 4.82], [3.6, 7.18, 6.25], [0.21, 10.29, 9.64], [3.73, 0.05, 9.38], [5.6, 5.31, 7.33], [6.75, 6.88, 4.67], [5.2, 4.05, 2.29], [0.97, 6.08, 6.08], [2.31, 10.82, 6.74], [2.36, 0.52, 1.23]], "O": [[7.4, 4.16, 2.7], [6.23, 1.49, 3.77], [8.74, 7.15, 10.15], [3.83, 5.08, 0.8], [3.74, 1.49, 7.69], [9.26, 8.25, 1.38], [4.64, 6.33, 2.72], [7.85, 6.45, 2.28], [5.16, 5.69, 9.64], [9.65, 7.44, 3.56], [2.33, 6.73, 2.05], [5.69, 7.67, 6.86], [5.07, 5.38, 4.86], [2.04, 1.37, 3.24], [9.1, 10.44, 5.91], [9.54, 5.07, 3.21], [9.47, 1.25, 2.62], [5.46, 3.01, 6.67], [9.31, 10.22, 8.29], [5.34, 9.3, 2.98], [1.56, 10.36, 4.6], [7.75, 5.22, 6.09], [1.15, 1.69, 5.43], [4.21, 7.19, 0.46], [4.29, 0.47, 4.8], [3.6, 9.13, 5.09], [2.21, 3.71, 2.9], [5.64, 2.45, 0.62], [2.93, 6.18, 4.37], [7.59, 8.64, 3.09], [0.44, 1.84, 9.06], [1.65, 8.15, 3.94], [7.6, 9.02, 7.19], [9.89, 5.66, 7.33], [1.69, 5.33, 9.51], [3.31, 2.02, 10.66], [0.93, 8.17, 7.05], [10.57, 3.38, 0.04], [4.37, 10.08, 0.94], [5.57, 9.74, 9.78], [0.18, 0.08, 1.04], [5.83, 9.86, 5.84], [4.1, 2.53, 3.69], [6.57, 9.1, 0.96], [2.99, 9.69, 2.75], [2.65, 7.23, 8.42], [2.7, 5.11, 7.33], [0.01, 8.13, 10.54], [0.71, 6.0, 3.74], [2.18, 9.54, 8.62]]}}, "density": {"method": "The volume that VASP's r²SCAN+rVV10 gave after the learned potential's quench.", "known_error": "It was 4% from the measured density (root mean square) in 45 oxide glasses and dense films.", "g_per_cm3": 2.13}, "thermal_conductivity": {"method": "Calculated by the harmonic theory of Allen and Feldman, in r²SCAN+rVV10 without spin, by our plane-wave PAW DFT code. That relaxed the cell's atoms again at its volume, to 0.003 eV/Å, and found its force constants by perturbation theory, at 500 eV and Γ. They were interpolated to 4×4×4 wavevectors, with the long-ranged forces of the Born charges. A mode's diffusivity sums its couplings to the others by the heat flux, and we gave that sum's delta function a Gaussian's standard deviation of 1 meV, which is four spacings of the lower half of the modes. The modes have Bose–Einstein statistics, and the structure is frozen at every temperature. Anharmonicity, the long free paths of sound waves, any electrons' heat and a film's interfaces are left out.", "known_error": "It usually reads low, and it failed its check on films. For about 55 bulk oxide glasses at room temperature, it gave a median 0.8 of the measured value, and 0.65 to 1.1 for eight in ten. About a quarter of those were measured as diffusivities, which we multiplied by our own heat capacities. For 19 oxide and nitride films the median was 0.8 too, but that range was 0.5 to 1.6, and it predicted the changes between one laboratory's films no better than assuming none. In–Zn and In–Ga–Zn oxides read 0.45 to 0.75, and no oxide of Hf or Zr could be checked. Other temperatures are nearly unchecked, and the cold values can be much lower still, as Si₃N₄'s was at 100 K.", "at_300_k_w_per_m_k": 0.581, "along_x_y_and_z_at_300_k_w_per_m_k": [0.675, 0.507, 0.562], "by_temperature_w_per_m_k": {"100 K": 0.393, "150 K": 0.484, "200 K": 0.531, "250 K": 0.561, "300 K": 0.581, "400 K": 0.61, "500 K": 0.629, "600 K": 0.642}}, "dielectric_response": {"method": "Perturbation theory in r²SCAN+rVV10 by our DFT code, on a shifted 2×2×2 mesh, with the ions' part from the harmonic modes at Γ. One soft mode can dominate that part in a cell.", "known_error": "These weren't themselves checked against measurements. In 356 oxide cells both constants were a median 2% above those of a method in VASP, whose static constant erred by about 25% against measured oxides. That one was 1.6 to 1.8 times too high for five of nine films with much La or Zr, and only 0.4 to 0.6 of the four highest measured constants, those of Nb₂O₅, SrTa₂O₆, LaLuO₃ and a bismuth borate.", "electronic_dielectric_constant": 2.16, "static_dielectric_constant": 5.42, "mean_born_charges_e": {"B": 1.85, "Na": 1.04, "O": -1.44}}, "notes_on_the_results": {"caution": ["In this cell, as last relaxed in r²SCAN+rVV10 by our DFT code, boron has only two neighbours within 2 Å at 5 of 25 sites. The learned potential's fast quench often leaves such atoms, which a real glass needn't have. In r²SCAN+rVV10, cells with them typically have a harmonic mode at 1,800 to 2,100 cm⁻¹, which cells without them lack."]}, "run_times": ["r²SCAN+rVV10 relaxation, perturbation theory with a field and Allen–Feldman sums in our DFT code (100 atoms): 413 s on 16 vCPUs (AMD EPYC)."]}